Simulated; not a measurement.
{"formula": "HoTaO4", "space_group": "P2/c", "property": "large polarons", "method": {"name": "r²SCAN, by Fröhlich's model and Feynman's solution of it, from the band masses, the Born charges and the vibrations at Γ", "program": "our DFT code", "known_error": "In our tests on six simple semiconductors and halides, the electrons' coupling lay within 20% of the value that follows from measurements in five (listed by Devreese, arXiv:cond-mat/0004497) and was half of it in CuCl (whose measured phonon we took from memory), and holes, edges of d or f bands and compounds of Pb, Bi or Po weren't tested; none of those tests used our PAW files with 4f in the core."}, "notes": ["Spin–orbit coupling is left out. Where an edge is made of the levels of Ta, other than s levels, it can change that carrier's mass severalfold, and the other values change with the mass.", "With 4f held in the core, the band edges are those of the other electrons, and the real crystal may have a 4f level between them.", "Masses are in electron masses, at the polar phonons' energy from each band edge, and α is the Fröhlich coupling. The model leaves out short-range forces, which can trap a carrier whatever its α.", "Here k is in the reciprocal vectors of the cell that is given.", "The remaining notes are on the crystal's structure and ground state.", "Ho is calculated as trivalent, with its 4f electrons held in the core, so their moment and levels are left out. Its PAW file is pslibrary's, regenerated with an added f projector that was set by agreement with VASP.", "The gap in r²SCAN is usually too narrow, but the 4f levels that are left out, above all Pr's and Tb's, can really lie inside a wide gap, and make the real one narrower still.", "The ground state's values with spin–orbit coupling are our DFT code's without it, plus the changes that VASP finds in r²SCAN, since our DFT code can't add it with our PAW files that hold 4f electrons in the core."], "caution": "Some of these results are doubtful; see the notes after them.", "values": {"electron_frohlich_coupling": 3.27, "electron_polaron_binding_meV": 242, "electron_polaron_mass_m_e": 3.9, "hole_frohlich_coupling": 3.55, "hole_polaron_binding_meV": 263, "hole_polaron_mass_m_e": 5.1, "mean_longitudinal_polar_phonon_meV": 71}, "structure": {"cell": {"a": 5.092, "b": 5.421, "c": 5.284, "beta": 96.42}, "sites": [["Ho", "2e", 0, 0.2347, 0.25], ["Ta", "2f", 0.5, 0.6968, 0.25], ["O", "4g", 0.2502, 0.0811, 0.5975], ["O", "4g", 0.2663, 0.4378, 0.9907]], "relaxed_in": "r²SCAN", "starting_structure": "a calculated one from the Materials Project"}, "ground_state": {"method": "r²SCAN", "program": "our DFT code", "energy_above_hull_meV_per_atom": 0, "magnetic_order_without_4f_moments": "none"}, "notes_on_the_results": {"notes": ["ε∞ is 4.33 and ε₀ is 15.8, and 1/ε∞ − 1/ε₀, as a mean over directions, is 0.166. The longitudinal polar modes that screen most lie between 35 and 102 meV.", "Electrons, at a point near k = (0.34, 0.5, 0.35): the conductivity mass is 1.8, and α uses ⟨√m⟩² = 1.9. Summed over the polar modes, α is 3.27, and with a mean phonon of 71 meV the length √(ħ/2mω) is 5.3 Å. The polaron is bound by 242 meV, and its mass is 3.9. So heavy a carrier, with so short a length, may really be a small polaron, which this model doesn't describe.", "Holes, at Γ: the conductivity mass is 2.0, and α uses ⟨√m⟩² = 2.2. Summed over the polar modes, α is 3.55, and with a mean phonon of 71 meV the length √(ħ/2mω) is 4.9 Å. The polaron is bound by 263 meV, and its mass is 5.1. With the band's anisotropy, the coupling is taken to add to the polaron's mass as α = 3.95 would in a round band. By direction and band, the masses run from about 1.1 to 3.9 or more, so one mass stands for them only roughly. So heavy a carrier, with so short a length, may really be a small polaron, which this model doesn't describe."]}, "run_times": {"this_property": ["Our DFT code, r²SCAN DFPT Γ-point phonons, permittivity and Born charges with their ground state (12 atoms, 72 k-points, 288-point k-mesh for the field's response in a reduced basis, 8×8×8 k-mesh for the sum of the electric susceptibility): 3.6 min on 16 vCPUs (Intel Xeon).", "Our DFT code, r²SCAN single point with band energies (12 atoms, 72 k-points, bands at 393 k-points): 12 s on 16 vCPUs (Intel Xeon).", "Our DFT code, r²SCAN single point with band energies, 2 runs (12 atoms, 72 k-points): 8 s (bands at 1 k-point) and 15 s (bands at 105 k-points) on 4 vCPUs (Intel Xeon).", "Together these used 63 vCPU-minutes."]}}